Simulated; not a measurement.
{"formula": "Pd", "space_group": "P6_3/mmc", "property": "band gap", "method": {"name": "HSE06, without phonons or spin–orbit coupling", "program": "dft", "known_error": "In our tests HSE06 closed several narrow gaps, of up to 0.3 eV, and an optical one of 0.75 eV. A zero can also be false where the real crystal has a lower symmetry."}, "caution": "The crystal's structure or ground state is in some doubt; see the notes after the results.", "structure": {"cell": {"a": 2.76, "c": 9.095}, "sites": [["Pd", "2a", 0, 0, 0], ["Pd", "2c", "1/3", "2/3", 0.25]], "relaxed_in": "r²SCAN", "starting_structure": "a calculated one from the Open Quantum Materials Database"}, "values": {"band_gap_eV": 0.0}, "measured": ["Measured on Pd (Fm-3m): band gap 0 eV (a metal, no gap)."], "ground_state": {"method": "r²SCAN", "program": "dft", "energy_above_hull_meV_per_atom": 14, "band_gap_eV": 0.0, "magnetic_order": "ferromagnetic"}, "notes_on_the_results": {"notes": ["Neither spin has a gap at the Fermi level in HSE06.", "The remaining notes are on the crystal's structure and ground state.", "Another structure of this formula, a measured one (COD 9008478) in space group Fm-3m, lies 14 meV per atom below the crystal.", "DFT often gives a metal weak moments that the real one lacks, so this one's may not be real."]}, "run_times": {"this_property": ["HSE06 single point with band energies (4 atoms, 300 k-points, bands at 10 k-points, spin-polarised): 2.9 min on 16 vCPUs (AMD EPYC).", "HSE06 single point (4 atoms, 300 k-points, spin-polarised): 28 s on 16 vCPUs (AMD EPYC).", "Together these used 54 vCPU-minutes."]}}